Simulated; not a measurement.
{"formula": "EuPt2", "space_group": "Fd-3m", "property": "phonon-limited electrical resistivity", "method": {"name": "Harmonic phonons and their coupling to each spin's electrons by linear response in PBEsol, without spin–orbit coupling, and then the Boltzmann equation with the spins held in the ground state's order, whose result our own script scales to the converged plasma energies", "program": "dft", "known_error": "It leaves out magnons and disorder of the spins, and in our tests it gave 0.24 to 0.79 times the measured resistivities of seven magnets that are ordered at 300 K, and Fe's current a polarisation of 21%, against 77% measured in a film (arXiv:2412.20531), but no crystal in those tests has f electrons among its bands."}, "notes": ["The mesh of phonons stands for a supercell 13 Å wide.", "The current is shared between the spins by Ziman's formula, as if only phonons scattered, and no collision flipped a spin.", "Magnons and disorder of the spins are left out. They add to the resistivity and mix the two spins' currents, the more so the nearer the ordering temperature is, which isn't calculated here. PBEsol treats the f electrons of Eu as ordinary band electrons, which is wrong where they are nearly localised. Spin–orbit coupling, which mixes the spins, is left out too, and may matter with Pt.", "A magnet's phonons are interpolated plainly, with no correction from the mesh for the Fermi surface, which can put λ a fifth or more off.", "These numbers are for spins that are held in order, which can itself make directions differ. If the real crystal orders only below 300 K, or not at all, then at 300 K its current isn't polarised, and any disordered moments may scatter more than the phonons do.", "It's in PBEsol since we don't run r²SCAN's linear response on magnets.", "The remaining notes are on the crystal's structure and ground state.", "r²SCAN puts Eu's filled 4f levels too high, which narrows the gap of a compound of divalent Eu or closes it, and its volume can be 5% too small.", "r²SCAN can choose the wrong magnetic order in a metal."], "caution": "Some of these results are doubtful; see the notes after them.", "values": {"resistivity_300K_microohm_cm": 23, "current_weighted_mean_free_path_300K_nm": 6.0, "currents_spin_polarisation_towards_the_majority_percent": 37, "carriers_by_spin": {"majority": {"plasma_energy_eV": 2.7, "states_at_fermi_level_per_eV_per_atom": 0.56, "electron_phonon_coupling_lambda": 0.2, "transport_electron_phonon_coupling": 0.22}, "minority": {"plasma_energy_eV": 3.3, "states_at_fermi_level_per_eV_per_atom": 0.61, "electron_phonon_coupling_lambda": 0.67, "transport_electron_phonon_coupling": 0.69}}}, "structure": {"origin_choice": 2, "cell": {"a": 7.744}, "sites": [["Eu", "8a", 0.125, 0.125, 0.125], ["Pt", "16d", 0.5, 0.5, 0.5]], "relaxed_in": "r²SCAN", "starting_structure": "a measured one from the Crystallography Open Database"}, "measured": ["The measured Curie temperature is 100 K, by resistivity, heat capacity and magnetisation, on a single crystal (Nakamura et al., Journal of the Physical Society of Japan, 2016)."], "ground_state": {"method": "r²SCAN", "program": "dft", "energy_above_hull_meV_per_atom": 0, "magnetic_order": "ferromagnetic"}, "notes_on_the_results": {"notes": ["The values aren't for the structure given, but for the one to which it relaxes again in PBEsol, where its volume is 3.0% smaller. The moments within its atoms' spheres are 2% below the ground state's, and its net moment is 6.85 μB per formula unit, against the ground state's 7.03.", "Any mean free path isn't scaled to the converged plasma energies, and its convergence wasn't checked. With an eighth of the points on the mesh for the Fermi surface, the resistivity differs by 2%. For a spin that carries much of the current, the density of states on the mesh for the Fermi surface is 4% below the converged one, so λ is probably about as much too low. The phonons' own mesh wasn't refined. At q = (0.5, 0.5, 0.5) in the reciprocal axes of the cell that is given, where a distortion would double the primitive cell, the phonons are merely interpolated, so an instability there could be missed.", "The remaining notes are on the crystal's structure and ground state.", "Spin–orbit coupling takes the ground state's density of states at the Fermi level from 1.00 to 1.24 per eV per atom. So large a change may come from a sharp peak, and is then unreliable."]}, "run_times": {"this_property": ["PBEsol single point, 2 runs (6 atoms, spin-polarised): 4 s (5×5×5 k-mesh) and 12 s (9×9×9 k-mesh) on 4 vCPUs.", "PBEsol relaxation (6 atoms, 7×7×7 k-mesh, spin-polarised, 5 steps): 12 s on 4 vCPUs (AMD EPYC).", "PBEsol DFPT electron–phonon coupling with its ground state and Boltzmann resistivity (6 atoms, 432 k-points, 16-point q-mesh, 3,456-point fine k- and q-mesh, spin-polarised): 17 min on 60 vCPUs (Intel Xeon).", "Together these used 17 vCPU-hours."]}}